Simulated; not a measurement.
{"formula": "SrAu2Se2", "space_group": "I4_1/amd", "property": "lattice thermal conductivity", "of": {"temperature_K": 300}, "method": {"name": "the phonons' Boltzmann equation with three-phonon, four-phonon and isotope scattering, and wave-like tunnelling between branches, on forces from r²SCAN+rVV10", "program": "The DFT code, phono3py 4.13 and FourPhonon 1.3, with our own scripts for the force constants", "known_error": "In our test of r²SCAN near 300 K on 7 crystals with such strongly damped phonons, it was typically a factor of 1.4 from the measured value, and mostly too low."}, "notes": ["The crystal is taken as perfectly ordered, and any mixing of its elements on one kind of site, as in a solid solution, would usually lower the conductivity, and greatly if their masses differ widely.", "The conductivity is a mean over directions, for the perfect lattice as it is at 0 K, whether or not that survives to this temperature.", "The force constants were fitted to the forces in 82 randomly displaced supercells, with Born charges found by perturbation theory with r²SCAN.", "The strongest bonds set the cubic forces' share, which says little of a loosely held atom.", "The carriers' medians are weighted by the heat that each mode carries, and that of the free path needn't be the product of the other two. These medians follow whichever modes still carry the heat, so more scattering can raise them.", "The carriers' speed along a direction is only its part that way, and the figures that name no direction are of the mean.", "Branches are counted from the lowest at each wavevector.", "The phonons' mesh has 810 wavevectors, and a listed mode's share of the heat is that of all its equivalent wavevectors together. The modes nearest Γ also stand for the longer waves that the mesh misses, so their shares, and those of the lowest frequencies, depend on the mesh. The four-phonon rates are sampled at random, so the lifetime and share of a mode that is scattered mostly that way can be far off.", "Tunnelling between branches is in the conductivity, and is left out of the shares of the heat and of the medians.", "Wavevectors q are in the reciprocal axes of the conventional cell.", "The values leave out spin–orbit coupling.", "The remaining notes are on the crystal's structure and ground state.", "The gap in r²SCAN+rVV10 is typically 20 to 30% too narrow, by our tests.", "With spin–orbit coupling a gap in r²SCAN+rVV10 is usually too narrow, so it needn't be nearer the real one than the gap without."], "caution": "Some of these results are doubtful; see the notes after them.", "structure": {"origin_choice": 2, "cell": {"a": 6.272, "c": 13.273}, "sites": [["Sr", "4a", 0, 0.75, 0.125], ["Au", "8d", 0, 0, 0.5], ["Se", "8e", 0, 0.25, 0.1098]], "relaxed_in": "r²SCAN+rVV10", "starting_structure": "a calculated one, made by putting other elements into a structure from the Materials Project or the Crystallography Open Database and relaxing it with the learned potential PET-OMat"}, "values": {"conductivity_W_per_m_K": 1.2, "conductivity_by_axis_W_per_m_K": {"a": 1.5, "b": 1.5, "c": 0.39}, "isotopically_pure_conductivity_W_per_m_K": 1.2, "conductivity_in_100_nm_grains_W_per_m_K": 1.1, "conductivity_by_axis_within_one_100_nm_grain_W_per_m_K": {"a": 1.4, "b": 1.4, "c": 0.38}, "frequency_below_which_heat_is_carried_in_100_nm_grains_cm-1": {"50%": 64, "90%": 129}, "percent_of_heat_by_the_lowest_three_branches_in_100_nm_grains": 22, "lattice_thermal_diffusivity_mm2_per_s": 0.75, "isochoric_heat_capacity_MJ_per_m3_K": 1.54, "heat_carriers": {"median_free_path_nm": 4.4, "median_speed_km_per_s": 1.6, "median_lifetime_ps": 1.9, "percent_of_heat_capacity_that_carries_half_the_heat": 7.0}, "heat_carriers_along_the_best_direction": {"median_speed_km_per_s": 1.4, "median_lifetime_ps": 1.8, "percent_of_heat_capacity_that_carries_half_the_heat": 3.1}, "heat_carriers_along_the_worst_direction": {"median_speed_km_per_s": 0.67, "median_lifetime_ps": 4.8, "percent_of_heat_capacity_that_carries_half_the_heat": 1.3}, "frequency_below_which_heat_is_carried_cm-1": {"50%": 63, "90%": 123}, "percent_of_heat_by_frequency_cm-1": {"0 to 20": 17, "20 to 40": 19, "40 to 60": 11, "60 to 80": 24, "80 to 100": 13, "100 to 120": 4, "120 to 140": 5, "140 to 160": 2, "over 160": 4}, "percent_of_heat_by_branch": {"1": 10, "2": 8, "3": 6, "4": 6, "5": 2, "6": 2, "7 to 30": 66}, "modes_that_carry_the_most_heat": [{"branch": 2, "at": "q = (1/9, 0, 0)", "equivalent_wavevectors": 4, "frequency_cm-1": 5, "speed_km_per_s": 0.84, "lifetime_ps": 210, "percent_of_heat": 2.5}, {"branch": 3, "at": "q = (1/9, 1/9, 1/5)", "equivalent_wavevectors": 8, "frequency_cm-1": 22, "speed_km_per_s": 2.1, "lifetime_ps": 9.6, "percent_of_heat": 1.0}, {"branch": 3, "at": "q = (1/9, 1/9, 0)", "equivalent_wavevectors": 4, "frequency_cm-1": 18, "speed_km_per_s": 1.8, "lifetime_ps": 23, "percent_of_heat": 1.0}, {"branch": 1, "at": "q = (1/9, 0, 0)", "equivalent_wavevectors": 4, "frequency_cm-1": 5, "speed_km_per_s": 1.2, "lifetime_ps": 42, "percent_of_heat": 1.0}, {"branch": 13, "at": "q = (5/9, 2/9, 1/5)", "equivalent_wavevectors": 16, "frequency_cm-1": 64, "speed_km_per_s": 3.2, "lifetime_ps": 2.2, "percent_of_heat": 0.9}, {"branch": 13, "at": "q = (1/3, 2/9, 4/5)", "equivalent_wavevectors": 16, "frequency_cm-1": 61, "speed_km_per_s": 3.3, "lifetime_ps": 2.1, "percent_of_heat": 0.9}, {"branch": 13, "at": "q = (1/3, 2/9, 3/5)", "equivalent_wavevectors": 16, "frequency_cm-1": 62, "speed_km_per_s": 3.3, "lifetime_ps": 2.0, "percent_of_heat": 0.9}, {"branch": 13, "at": "q = (4/9, 2/9, 3/5)", "equivalent_wavevectors": 16, "frequency_cm-1": 65, "speed_km_per_s": 3.2, "lifetime_ps": 2.1, "percent_of_heat": 0.8}], "heat_capacity_weighted_anharmonic_linewidth_percent_of_frequency": 4.7, "that_linewidth_without_four_phonon_scattering_percent": 2.4, "cubic_forces_at_classical_thermal_displacements_percent_of_harmonic": 26, "four_phonon_percent_of_heat_carrying_phonons_scattering": 30, "tunnelling_percent_of_conductivity": 17}, "ground_state": {"method": "r²SCAN+rVV10", "program": "dft", "energy_above_hull_meV_per_atom": 64, "magnetic_order": "none"}, "notes_on_the_results": {"notes": ["The conductivity would be 56% higher without four-phonon scattering, and 7% lower in the relaxation-time approximation.", "Our own correction for the longest sound waves, which phono3py's mesh samples poorly, gives 3% of the conductivity.", "The grains' walls are taken to scatter every phonon. The conductivity in grains includes 0.20 W/(m K) of tunnelling, which was calculated again with the walls' scattering added to the modes' widths. The values by axis within one grain include tunnelling.", "Tunnelling isn't calculated again for the mean values without four-phonon scattering and with one isotope of each element, but is held at 0.20 W/(m K).", "By the fitted force constants, the lowest optical mode at Γ is 30 cm⁻¹, moving the atoms mostly perpendicular to c, with 66% of its kinetic energy on Au, 18% on Sr and 16% on Se; and the lowest mode of the waves that double the cell, at the zone-boundary point q = (0, 0, 1), is 2 cm⁻¹, moving the atoms mostly perpendicular to c, with 45% of its kinetic energy on Sr, 41% on Se and 14% on Au. Under 40 cm⁻¹ the fit can be off by tens of cm⁻¹, and can hide a weak instability. A mode can be low because its atoms are heavy, so these shares needn't show which atom is held most loosely.", "At 300 K its phonons are strongly damped. Heat then also shifts their frequencies, which is left out, and can change the value by a third or more.", "The fitted force constants give no imaginary phonon.", "Its harmonic spectrum, by frozen waves, leaves it unsettled whether any mode is imaginary. The lowest came out at 4i cm⁻¹ at the zone-boundary point q = (0, 0, 1)."]}, "run_times": {"this_property": ["Drawing of randomly displaced supercells: 1 s on 4 vCPUs (AMD EPYC).", "r²SCAN+rVV10 single point, 74 runs: from 9 s (30 atoms, 2×2×2 k-mesh) to 47 s (50 atoms, 9 k-points) on 16 vCPUs, summing to 20 min.", "r²SCAN+rVV10 single point, 12 runs: from 23 s (30 atoms, 6 k-points) to 27 s (40 atoms, 4 k-points) on 4 vCPUs (AMD EPYC), summing to 5.0 min.", "r²SCAN DFPT permittivity and Born charges with their ground state (10 atoms, 75 k-points, further k-points of its own for the field's response): 27 s on 16 vCPUs (AMD EPYC).", "phono3py and FourPhonon, phonon Boltzmann transport with three-phonon scattering and randomly sampled four-phonon processes, after a fit of force constants to given forces (10 atoms, 810 three-phonon q-points): 4.5 min on 16 vCPUs (AMD EPYC).", "Together these used 7.1 vCPU-hours."]}}